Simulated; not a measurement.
{"formula": "ScFe2Al10", "space_group": "Cmcm", "property": "electric field gradients and quadrupole couplings", "method": {"name": "r²SCAN", "program": "dft", "known_error": "In our tests on 74 crystals, 83 quadrupole couplings of various elements lay typically 10% from the measured ones, and within 25% four times in five, though small ones can be far off."}, "notes": ["The gradients are for atoms at rest. Vzz is the tensor's principal value of largest size. A coupling is the size of eQVzz/h, for the isotope's tabulated quadrupole moment Q (Stone, IAEA, INDC(NDS)-0833, 2021). A site's number counts its element's sites in the structure's order.", "The remaining notes are on the crystal's structure and ground state.", "r²SCAN puts the magnetic metals Cr, Fe and Co too low in energy beside many of their compounds, so one that has been made can seem unstable, most of all where that element is among its competing phases."], "caution": "Some of these results are doubtful; see the notes after them.", "values": {"sites": {"Sc": {"Vzz_1e21_V_per_m2": 0.86, "asymmetry": 0.67, "isotope": "45Sc", "quadrupole_coupling_size_MHz": 4.56, "highest_NQR_line_MHz": 0.931}, "Fe": {"Vzz_1e21_V_per_m2": -0.83, "asymmetry": 0.57}, "Al1": {"Vzz_1e21_V_per_m2": -3.58, "asymmetry": 0.03, "Vzz_axis": "along b (towards a neighbouring Fe)", "isotope": "27Al", "quadrupole_coupling_size_MHz": 12.7, "highest_NQR_line_MHz": 3.8}, "Al2": {"Vzz_1e21_V_per_m2": 2.32, "asymmetry": 0.31, "Vzz_axis": "at 67° to its shortest bond (to Al)", "isotope": "27Al", "quadrupole_coupling_size_MHz": 8.23, "highest_NQR_line_MHz": 2.42}, "Al3": {"Vzz_1e21_V_per_m2": 2.85, "asymmetry": 0.23, "Vzz_axis": "at 47° to its shortest bond (to Al)", "isotope": "27Al", "quadrupole_coupling_size_MHz": 10.1, "highest_NQR_line_MHz": 3.0}, "Al4": {"Vzz_1e21_V_per_m2": 0.56, "asymmetry": 0.38, "Vzz_axis": "towards a neighbouring Al", "isotope": "27Al", "quadrupole_coupling_size_MHz": 1.99, "highest_NQR_line_MHz": 0.582}, "Al5": {"Vzz_1e21_V_per_m2": 2.81, "asymmetry": 0.84, "Vzz_axis": "at 87° to its shortest bond (to Fe)", "isotope": "27Al", "quadrupole_coupling_size_MHz": 9.95, "highest_NQR_line_MHz": 2.7}}}, "structure": {"cell": {"a": 8.812, "b": 10.002, "c": 8.792}, "sites": [["Sc", "4c", 0, 0.1306, 0.25], ["Fe", "8d", 0.25, 0.25, 0], ["Al", "8e", 0.2272, 0, 0], ["Al", "8f", 0, 0.1538, 0.5957], ["Al", "8f", 0, 0.3729, 0.0483], ["Al", "8g", 0.1524, 0.6294, 0.25], ["Al", "8g", 0.2236, 0.3585, 0.25]], "relaxed_in": "r²SCAN", "starting_structure": "a calculated one from the Alexandria database"}, "ground_state": {"method": "r²SCAN", "program": "dft", "energy_above_hull_meV_per_atom": 20, "magnetic_order": "none"}, "notes_on_the_results": {"notes": ["By Löwdin's projections, Al1's p orbital along the axis of Vzz holds 0.85 electrons, and the two across it 0.69 each on average; Al3's p orbital along the axis of Vzz holds 0.64 electrons, and the two across it 0.79 each on average; Al5's p orbital along the axis of Vzz holds 0.69 electrons, and the two across it 0.81 each on average. These counts move charge from anions to cations, so they compare only between sites with like neighbours, and to about 0.03 electron. In our tests an imbalance of under 0.2 electron followed the gradient poorly.", "At Sc and Fe, a coarser mesh of k-points may change the gradient by up to a quarter, or by 0.04 × 10²¹ V/m² where it is small.", "Where the asymmetry is near 1, Vzz's sign and axis say little."]}, "run_times": {"this_property": ["r²SCAN single point with electric field gradients, 2 runs (26 atoms): 12 s (128 k-points) and 18 s (300 k-points) on 16 vCPUs (AMD EPYC).", "r²SCAN single point (26 atoms, 256 k-points): 23 s on 16 vCPUs (AMD EPYC).", "Together these used 14 vCPU-minutes."]}}